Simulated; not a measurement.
{"formula": "Ba2(C3O3N3)(OCN)", "space_group": "P-1", "property": "Seebeck coefficient against doping and temperature", "of": {"carriers": "holes"}, "method": {"name": "Boltzmann equation at a constant relaxation time, on HSE06's bands with spin–orbit coupling, as our own script fitted them to its levels and r²SCAN's", "program": "The DFT code and BoltzTraP2 26.3.1", "known_error": "In our only tests with gaps over 1 eV in r²SCAN, on three oxides and TiCoSb, whose gaps reach 2.2 eV, it fell short of all 14 measured coefficients, typically by a third. Our checks add no k-points between the lines that a note describes, so a value can occasionally be off by several times what they show, above all where many bands cross near an edge, as in a supercell."}, "notes": ["Each mass is that of one parabolic band with as many holes and the same conductivity or Seebeck coefficient.", "The values without an axis are for grains of all orientations side by side. In so low a symmetry the axes are the conductivity's principal ones, which are found anew at each doping and temperature.", "While one sign of carrier conducts, the coefficient depends on how the relaxation time changes with energy, and not on its length. The second set of values has scattering in proportion to the density of states, which in doped crystals missed measurements by more, nearly always falling short, and sometimes had the wrong sign.", "Doping only moves the Fermi level in the static crystal's bands, which is crude at 10²¹ per cm³. Phonon drag and polarons are left out, and whether the crystal can be so doped or so heated isn't calculated.", "The remaining notes are on the crystal's structure and ground state.", "A real form can lie above another if it is made at high pressure or temperature. DFT can also misrank two forms, as r²SCAN puts rutile above anatase, and hcp Co above bcc.", "The gap in r²SCAN is typically 20 to 30% too narrow, by our tests."], "caution": "Some of these results are doubtful; see the notes after them.", "values": {"net_doping_per_cm3": [1e+18, 1e+19, 1e+20, 1e+21], "seebeck_coefficient_microvolt_per_K": {"300 K": [741, 542, 343, 138], "600 K": [780, 582, 383, 182], "900 K": [822, 624, 426, 230]}, "seebeck_coefficient_with_scattering_by_density_of_states_microvolt_per_K": {"300 K": [753, 554, 357, 166], "600 K": [802, 604, 405, 206], "900 K": [833, 634, 436, 237]}, "seebeck_coefficient_by_axis_microvolt_per_K": {"best conducting": {"300 K": [732, 534, 335, 129], "600 K": [770, 572, 373, 172], "900 K": [807, 609, 410, 214]}, "second": {"300 K": [734, 536, 344, 166], "600 K": [785, 587, 388, 181], "900 K": [842, 644, 446, 257]}, "third": {"300 K": [769, 570, 364, 130], "600 K": [797, 598, 400, 207], "900 K": [832, 633, 435, 232]}}, "conductivity_over_relaxation_time_1e18_per_ohm_m_s": {"300 K": [0.0016, 0.016, 0.16, 1.4], "600 K": [0.001, 0.01, 0.1, 0.93], "900 K": [0.00085, 0.0085, 0.085, 0.79]}, "conductivity_over_relaxation_time_by_axis_1e18_per_ohm_m_s": {"best conducting": {"300 K": [0.0027, 0.027, 0.27, 2.2], "600 K": [0.0016, 0.016, 0.16, 1.4], "900 K": [0.0013, 0.013, 0.13, 1.2]}, "second": {"300 K": [0.0011, 0.011, 0.11, 1.0], "600 K": [0.00078, 0.0078, 0.078, 0.72], "900 K": [0.00066, 0.0066, 0.066, 0.63]}, "third": {"300 K": [0.001, 0.01, 0.1, 0.85], "600 K": [0.0007, 0.007, 0.07, 0.63], "900 K": [0.00063, 0.0063, 0.063, 0.59]}}, "fermi_level_below_the_valence_band_top_eV": {"300 K": [-0.18, -0.12, -0.06, 0.01], "600 K": [-0.4, -0.28, -0.16, -0.03], "900 K": [-0.63, -0.45, -0.27, -0.08]}, "conductivity_mass_in_electron_masses": {"300 K": [17, 18, 18, 21], "600 K": [27, 27, 27, 30], "900 K": [33, 33, 33, 35]}, "seebeck_mass_in_electron_masses": {"300 K": [6.8, 6.8, 6.7, 5.4], "600 K": [4.6, 4.6, 4.5, 4.1], "900 K": [4.2, 4.2, 4.2, 4.1]}, "highest_power_factor_over_relaxation_time_1e10_W_per_m_K2_s": {"300 K": 3.0, "600 K": 3.1, "900 K": 4.2}, "doping_at_that_power_factor_per_cm3": {"300 K": 5e+20, "600 K": 9e+20, "900 K": 1e+21}, "seebeck_coefficient_at_that_power_factor_microvolt_per_K": {"300 K": 198, "600 K": 196, "900 K": 230}, "gap_of_these_bands_eV": 5.74}, "structure": {"cell": {"a": 6.937, "b": 7.123, "c": 9.141, "alpha": 83.25, "beta": 76.47, "gamma": 61.22}, "sites": [["Ba", "2i", 0.1203, 0.1906, 0.1268], ["Ba", "2i", 0.2399, 0.2156, 0.6227], ["C", "2i", 0.2063, 0.756, 0.5086], ["C", "2i", 0.2271, 0.6935, 0.1537], ["C", "2i", 0.4019, 0.4278, 0.8505], ["C", "2i", 0.4416, 0.3498, 0.2349], ["O", "2i", 0.0345, 0.8471, 0.1361], ["O", "2i", 0.1012, 0.6571, 0.5556], ["O", "2i", 0.2299, 0.3941, 0.8734], ["O", "2i", 0.4526, 0.17, 0.285], ["N", "2i", 0.2366, 0.5074, 0.2138], ["N", "2i", 0.3023, 0.8568, 0.4616], ["N", "2i", 0.3743, 0.6213, 0.7944], ["N", "2i", 0.4055, 0.7314, 0.1167]], "relaxed_in": "r²SCAN", "starting_structure": "a measured one from the Crystallography Open Database"}, "ground_state": {"method": "r²SCAN", "program": "dft", "energy_above_hull_meV_per_atom": 28, "magnetic_order": "none"}, "notes_on_the_results": {"notes": ["The holes are so heavy that they may hop rather than move in bands, which the calculation assumes.", "The bands are r²SCAN's, corrected by a fit to HSE06's own levels at 49 k-points. Near the edges the fit misses a point that is left out of it by about 11 meV, on average.", "The bands have a gap of 5.74 eV, against a gap of 4.85 eV in r²SCAN with spin–orbit coupling.", "Within 0.3 eV of their top, the valence bands have maxima at Γ (one valley), at the zone-boundary point k = (0, 0.5, 0) (one valley, 0.14 eV lower) and at the zone-boundary point k = (0, 0, 0.5) (one valley, 0.28 eV lower). Here k is in the reciprocal axes of the conventional cell. Valleys with a barrier of under 15 meV between them count as one. Where two bands cross, the interpolation can make the crossing look like a valley.", "The sums count the calculated bands' states within 1.2 eV of the band edges, with BoltzTraP2's limit on the Fermi function's argument (fd._FD_XMAX) set to 60. For the second set, our script finds the mean squared velocity at each energy in bins of 0.005 meV, on up to eight randomly shifted k-meshes.", "BoltzTraP2 interpolated the bands from 1,172 k-points that symmetry leaves distinct, and misses further points near the edges by about 1 meV. The crystal's lattice planes lie up to 8.9 Å apart, so each k-point near a band edge was put on a line of 16 across the zone, at right angles to those planes. As a check, the sums were repeated with lines of half as many, and with a Fourier series that is smoother from one line to the next, each time with other random shifts. That changes the given tables of Seebeck coefficients and conductivities by 1% or less, with a coefficient's size taken as at least 86 μV/K and at most 500.", "The highest power factor is sought among the dopings of 10¹⁷ to 10²¹ per cm³ that give the coefficient the carriers' own sign, and leave the Fermi level within 0.5 eV of the gap. At 900 K it is still rising at one of those limits.", "The remaining notes are on the crystal's structure and ground state.", "The crystal lies 28 meV per atom above another structure of this formula, one from the Materials Project in space group R-3c."]}, "run_times": {"this_property": ["r²SCAN+SOC single point with band energies, 5 runs (28 atoms, 40 k-points): from 17 s (bands at 4 k-points) to 75 s (bands at 80 k-points) on 16 vCPUs (AMD EPYC), summing to 4.1 min.", "Gaussian-process model of a hybrid's correction to the bands, 4 runs: 2 to 3 s each on 4 vCPUs (Intel Xeon), summing to 9 s.", "HSE06+SOC single point with band energies, 4 runs (28 atoms, 12 k-points, light settings): from 56 s (bands at 9 k-points) to 83 s (bands at 12 k-points) on 32 vCPUs (AMD EPYC), summing to 4.7 min.", "r²SCAN+SOC single point with band energies, 11 runs (28 atoms, 40 k-points): from 72 s to 5.0 min (both of those: bands at 90 k-points) on 16 vCPUs (Intel Xeon), summing to 27 min.", "BoltzTraP2, band interpolation and Boltzmann transport, 3 runs (28 atoms, 18 bands): from 29 s (588 irreducible k-points) to 40 s (1,172 irreducible k-points) on 4 vCPUs (AMD EPYC), summing to 1.8 min.", "BoltzTraP2, band interpolation and search for valleys (28 atoms, 18 bands, 186 irreducible k-points): 3 s on 4 vCPUs (AMD EPYC).", "Together these used 11 vCPU-hours."]}}